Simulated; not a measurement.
{"formula": "LaSn2Sb", "space_group": "P4/mmm", "property": "orbital make-up of the electronic states", "method": {"name": "r²SCAN+rVV10, with Löwdin's projections of the states", "program": "our DFT code", "known_error": "In our tests on 61 crystals, our DFT code and VASP agreed within 0.05 eV on a centre and 1 point on a share nine times in ten, but another choice of orbitals often changes a share by 10 to 60% of itself, and typically moves a centre by 0.1 eV, or by 0.3 for an early metal's d and 0.7 for a metal's p."}, "notes": ["Our DFT code projects the states on free atoms' orbitals, made orthogonal by Löwdin's method, and our own script averages over energy, so counts and shares are approximate.", "A shell's centre is the mean energy of the middle 80% of its filled states, over all its element's atoms, and its marks are the means around their 10% and 90% points. Its count includes its share of the bonds, so a formally empty shell has one too.", "Energies are from the Fermi level, and states are counted down to −12 eV, or −17 for La 5d, Sn 5s, Sn 5p, Sb 5s and Sb 5p. A shell may have gaps between its marks, so its centre is a mean and needn't be a level. Weight in a distant band can pull a mark far out, and the centre too.", "Densities of states are of both spins, and are converged to about 5%, except beside narrow peaks and in dips. Those at the Fermi level are averaged over about 0.1 eV, so beside a steep edge they take in its tail.", "The rest of the states lies in shells that aren't named, such as most elements' outer s, or in no orbital, as between the atoms. Most metals' empty p shells aren't projected on, so their neighbours' counts and shares take in part of that weight.", "The d shell of La is wide enough to take in part of the neighbours' states, so its weight in the filled states and at the Fermi level can be too high.", "The f shell of La is empty in the free atom, so its count is mixed in from other states, and its weight in the filled states and at the Fermi level depends much on the projection.", "These states are calculated without spin–orbit coupling, which would split Sb 5p and Sn 5p."], "values": {"filled_shells": {"La 5d": {"electrons_per_atom": 2.3, "centre_eV": -3.16, "lower_mark_eV": null, "upper_mark_eV": -0.6}, "La 4f": {"electrons_per_atom": 0.3, "centre_eV": -1.22, "lower_mark_eV": -4.4, "upper_mark_eV": -0.1}, "Sn 5s": {"electrons_per_atom": 1.5, "centre_eV": -6.97, "lower_mark_eV": -9.4, "upper_mark_eV": -2.3}, "Sn 5p": {"electrons_per_atom": 2.4, "centre_eV": -2.84, "lower_mark_eV": null, "upper_mark_eV": -0.5}, "Sb 5s": {"electrons_per_atom": 1.6, "centre_eV": -9.28, "lower_mark_eV": -10.6, "upper_mark_eV": -4.6}, "Sb 5p": {"electrons_per_atom": 3.2, "centre_eV": -2.83, "lower_mark_eV": -5.9, "upper_mark_eV": -0.8}}, "states_at_the_fermi_level_per_eV_per_atom": 0.59, "mean_states_per_eV_per_atom_in_ranges_from_the_fermi_level": {"−1.5 to 0 eV": 0.5, "−0.3 to 0 eV": 0.55, "0 to 0.3 eV": 0.64, "0 to 1.5 eV": 0.56}, "shares_at_the_fermi_level_percent": {"Sn 5p": 43, "La 5d": 19, "Sb 5p": 16, "La 4f": 9, "Sn 5s": 6, "Sb 5s": 3, "the rest": 4}, "states_at_the_fermi_level_per_eV_per_atom_of_its_element": {"La 5d": 0.45, "La 4f": 0.22, "Sn 5s": 0.068, "Sn 5p": 0.51, "Sb 5s": 0.064, "Sb 5p": 0.38}}, "structure": {"cell": {"a": 4.676, "c": 5.035}, "sites": [["La", "1a", 0, 0, 0], ["Sn", "2e", 0, 0.5, 0.5], ["Sb", "1c", 0.5, 0.5, 0]], "relaxed_in": "r²SCAN+rVV10", "starting_structure": "a calculated one from the Alexandria database"}, "ground_state": {"method": "r²SCAN+rVV10", "program": "our DFT code", "energy_above_hull_meV_per_atom": 118, "magnetic_order": "none"}, "notes_on_the_results": {"notes": ["Part of La 5d lies far down, among the s bands, which pull its lower mark down to −8.2 eV, so that isn't given as a value.", "Part of Sn 5p lies far down, among the s bands, which pull its lower mark down to −7.4 eV, so that isn't given as a value.", "Within 1.5 eV of the Fermi level the density of states, per eV and atom and averaged over about 0.1 eV, is highest (0.69) at +0.25 eV. Within 1.5 eV of the Fermi level it is lowest (0.40) at −0.95 eV."]}, "run_times": {"this_property": ["Our DFT code, r²SCAN+rVV10 single point with density of states (4 atoms, 448 k-points, 2,548-point k-mesh for the density of states): 30 s on 4 vCPUs (AMD EPYC)."]}}